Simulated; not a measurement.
{"formula": "PtAuZn2", "space_group": "I4/mmm", "property": "electric field gradients and quadrupole couplings", "method": {"name": "r²SCAN", "program": "dft", "known_error": "These runs use's own PAW data, which differ from the ground state's."}, "notes": ["The gradients are for atoms at rest. Vzz is the tensor's principal value of largest size. A coupling is the size of eQVzz/h, for the isotope's tabulated quadrupole moment Q (Stone, IAEA, INDC(NDS)-0833, 2021).", "Spin–orbit coupling is left out, which can move the gradients at and beside Pt and Au. In our tests it moved some heavy elements' by next to nothing, and Bi's in Bi₂Se₃ by over half.", "We haven't compared a gradient at Pt with measurement, so the known error doesn't cover it."], "caution": "Some of these results are doubtful; see the notes after them.", "structure": {"cell": {"a": 4.002, "c": 7.403}, "sites": [["Pt", "2a", 0, 0, 0], ["Au", "2b", 0, 0, 0.5], ["Zn", "4d", 0, 0.5, 0.25]], "relaxed_in": "r²SCAN", "starting_structure": "a calculated one from the Alexandria database"}, "values": {"sites": {"Pt": {"Vzz_1e21_V_per_m2": 7.26, "asymmetry": 0.0}, "Au": {"Vzz_1e21_V_per_m2": 17.1, "asymmetry": 0.0, "Vzz_axis": "along c", "isotope": "197Au", "quadrupole_coupling_size_MHz": 226, "highest_NQR_line_MHz": 113}, "Zn": {"Vzz_1e21_V_per_m2": -2.29, "asymmetry": 0.0, "isotope": "67Zn", "quadrupole_coupling_size_MHz": 6.76, "highest_NQR_line_MHz": 2.03}}}, "ground_state": {"method": "r²SCAN", "program": "dft", "energy_above_hull_meV_per_atom": 35, "magnetic_order": "none"}, "notes_on_the_results": {"notes": ["By Löwdin's projections in the DFT code, Au's d orbitals hold 9.73 electrons, and dxy + dx²−y² − (dxz + dyz)/2 − dz² is −0.04, with z along the axis of Vzz. These counts move charge from anions to cations, so they compare only between sites with like neighbours, and to about 0.03 electron. A positive imbalance makes Vzz more positive, but uneven p orbitals, which aren't counted, often outweigh it.", "The gradient at Pt is what is left of large parts that cancel.", "The gradient at Au is less sure than the known error says. Those of linear gold(I) were 11 to 38% too small, and those of square-planar gold(III) up to 1.9 mm/s off, most of all where the measured one is near zero.", "At Pt and Zn, a coarser mesh of k-points may change the gradient by up to a quarter, or by 0.04 × 10²¹ V/m² where it is small.", "The remaining notes are on the crystal's structure and ground state.", "Another structure of this formula, one from Alexandria in space group P4/mmm, lies 19 meV per atom below the crystal."]}, "run_times": {"this_property": ["r²SCAN single point with electric field gradients (4 atoms, 18,000 k-points): 79 s on 4 vCPUs (Intel Xeon).", "r²SCAN single point with electric field gradients on a coarser k-mesh as a check (4 atoms, 6,400 k-points): 31 s on 4 vCPUs (Intel Xeon).", "r²SCAN single point (4 atoms, 3,456 k-points): 36 s on 4 vCPUs (Intel Xeon).", "Together these used 9.7 vCPU-minutes."]}}